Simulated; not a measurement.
{"formula": "Ce3CuSnS7", "space_group": "P6_3", "property": "magnetic ordering temperature, exchange couplings and magnons", "method": {"name": "r²SCAN fit to collinear orders' energies, with a classical Monte Carlo", "program": "The DFT code and UppASD 6.0.2", "known_error": "Our tests had too few crystals with such spins to give its error."}, "notes": ["These values belong to the calculated collinear order, which may well not be the real one, and another order would have others.", "The Curie–Weiss temperature is much rougher than an ordering temperature, and can have the wrong sign where couplings compete.", "With the same couplings, quantum spins S would have mean-field and Curie–Weiss temperatures (S + 1)/S times as large as these classical ones.", "The remaining notes are on the crystal's structure and ground state.", "r²SCAN leaves the 4f electron of trivalent Ce at the Fermi level, which can make an insulator a metal. A partly filled 4f shell has several states in r²SCAN, and a calculation can end in one that is up to 0.1 eV per atom above the lowest.", "r²SCAN can choose the wrong magnetic order, or give one to a crystal that really has none."], "caution": "Some of these results are doubtful; see the notes after them.", "values": {"curie_temperature_K": null}, "structure": {"cell": {"a": 10.198, "c": 6.165}, "sites": [["Ce", "6c", 0.1392, 0.3579, 0], ["Cu", "2a", 0, 0, 0.0661], ["Sn", "2b", "1/3", "2/3", 0.4273], ["S", "2b", "1/3", "2/3", 0.8114], ["S", "6c", 0.089, 0.5713, 0.261], ["S", "6c", 0.0998, 0.2509, 0.5462]], "relaxed_in": "r²SCAN", "starting_structure": "a calculated one from the Materials Project"}, "ground_state": {"method": "r²SCAN", "program": "dft", "energy_above_hull_meV_per_atom": 0, "magnetic_order": "ferromagnetic", "kind_of_order_is_decided_in_this_method": false}, "notes_on_the_results": {"notes": ["Because of the f moments of Ce, none of the figures below is given as a value.", "The couplings are from the energies of collinear orders, with the relaxed crystal held. 13 runs were made, in cells of up to 48 atoms, of which 1 is left out, for moments that changed their sizes or directions. The k-meshes have 24 to 45 points.", "They are fitted to E = −Σ J e·e over pairs of unit vectors, so a positive J favours parallel spins. There are 7 couplings, out to 7.1 Å, which take in those of longer bonds. Of the couplings, 2 are too small to tell from none, and taken as none. The fit misses the energies by 0.02 meV per spin, where those energies span 0.69 meV per spin. The spins are Ce 1.0 μB, by the orders' net moments. Spin–orbit coupling is left out, and the functional describes the f moments of Ce badly, so what follows may be far from the truth. One of the orders lies 0.06 meV per spin below the calculated order.", "The chief couplings in meV, each with the first atom's number of such neighbours: Ce–Ce +0.10 (2 at 4.43 Å), +0.07 (2 at 4.43 Å), +0.16 (2 at 4.78 Å), −0.20 (2 at 5.52 Å), +0.11 (2 at 5.85 Å).", "All of one atom's couplings add up to: Ce +0.49 meV.", "Cooled in UppASD, the model ends in a spiral or canted state, 0.15 meV per spin below this order. That gain is 38.5% of the cooled state's energy. In that state the Ce–Ce pairs at 4.43 Å that are parallel in this order have a mean cosine of +0.50, and the Ce–Ce pairs at 5.52 Å that are parallel in this order have a mean cosine of −0.47.", "In a classical Monte Carlo (UppASD) the cooled state orders at 1.6 K, against 3.1 K in mean field. That state isn't the collinear order that was calculated. The Curie–Weiss temperature is +1.9 K for these classical spins.", "The remaining notes are on the crystal's structure and ground state.", "The magnetic order is undecided, since the lowest states are too close to rank with confidence.", "Beside the open 4f shell of trivalent Ce, the gap in r²SCAN usually opens at the 4f levels, and one of this size was typically a third of HSE06's in our tests."]}, "run_times": {"this_property": ["r²SCAN single point, 12 runs (spin-polarised): from 6.8 min (24 atoms, 45 k-points) to 2.0 h (48 atoms, 24 k-points) on 16 vCPUs (AMD EPYC), summing to 9.1 h.", "r²SCAN single point (48 atoms, 24 k-points, spin-polarised): 53 min on 32 vCPUs (AMD EPYC).", "r²SCAN single point, with its SCF unconverged (48 atoms, 24 k-points, spin-polarised): 18 min on 16 vCPUs (AMD EPYC).", "UppASD, classical Heisenberg Monte Carlo temperature scan with the model's ground state (6 spins and 30 couplings per cell, supercells of some thousands of spins): 26 s on 16 vCPUs (Intel Xeon).", "Together these used 179 vCPU-hours."]}}